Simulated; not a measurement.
{"series": "Grain boundaries in Ag (fcc): symmetric tilt about [1-10]", "what_changes": "the tilt angle, which is 0° on (001)", "about": "These values are gathered from the members' own records, and the series may have further members that aren't given here. A pair of members is compared in the methods that have both. The methods disagree on it if two put it in opposite orders, each by more than any stated margin, and it's otherwise too close to tell if one is within that margin. Signs are counted likewise. A percentage is null where the mean size is within the margin. Agreement between methods doesn't show that they're right.", "quantities": [{"quantity": "the boundary's energy, in J/m²", "methods_and_checks": ["DFT at 0 K in the DFT code, on the lowest form that a search with potentials found, but for any that was set aside. r²SCAN relaxed it, and PBEsol and RPBE are single points, scaled to their own bulk volumes. The parted faces keep the boundary's repeat, with no larger reconstruction, and may keep part of the boundary. This sort missed its lab check, of clean boundaries in metals. The median of three of our higher-energy boundaries stood for a polycrystal. The energies were measured hot, and ours are at 0 K. Works of separation are unchecked."], "members": [{"member": "17.9°, Σ83 (119)[1-10] symmetric tilt boundary", "note": "Few or none of the search's random starts led straight to this form, so a lower one may well exist. The grains are distorted even in their middles (an atom's neighbours lie up to 0.14 Å from their places), so the two boundaries interact. ", "r²SCAN": 0.424, "PBEsol": 0.509, "RPBE": 0.336}, {"member": "22.8°, Σ51 (117)[1-10] symmetric tilt boundary", "r²SCAN": 0.443, "PBEsol": 0.531, "RPBE": 0.35}, {"member": "38.9°, Σ9 (114)[1-10] symmetric tilt boundary", "note": "Few or none of the search's random starts led straight to this form, so a lower one may well exist. The grains are distorted even in their middles (an atom's neighbours lie up to 0.18 Å from their places), so the two boundaries interact. ", "r²SCAN": 0.35, "PBEsol": 0.43, "RPBE": 0.278}, {"member": "50.5°, Σ11 (113)[1-10] symmetric tilt boundary", "r²SCAN": 0.181, "PBEsol": 0.221, "RPBE": 0.145}, {"member": "59.0°, Σ33 (225)[1-10] symmetric tilt boundary", "note": "Few or none of the search's random starts led straight to this form, so a lower one may well exist. A lower candidate was set aside, since its grains had distorted to their middles or its relaxation hadn't ended. With all its atoms free, the cleaved cell's thin grains or its second boundary changed, and r²SCAN's work of separation was 1.62 J/m². So the half of it around that boundary was held, which can leave the work a few per cent high. The grains are distorted even in their middles (an atom's neighbours lie up to 0.28 Å from their places), so the two boundaries interact. ", "r²SCAN": 0.387, "PBEsol": 0.462, "RPBE": 0.309}, {"member": "62.4°, Σ67 (337)[1-10] symmetric tilt boundary", "note": "Few or none of the search's random starts led straight to this form, so a lower one may well exist. With all its atoms free, the cleaved cell's thin grains or its second boundary changed, and r²SCAN's work of separation was 1.57 J/m². So the half of it around that boundary was held, which can leave the work a few per cent high. The grains are distorted even in their middles (an atom's neighbours lie up to 0.28 Å from their places), so the two boundaries interact. ", "r²SCAN": 0.375, "PBEsol": 0.457, "RPBE": 0.296}, {"member": "70.5°, Σ3 (112)[1-10] symmetric tilt boundary", "note": "Few or none of the search's random starts led straight to this form, so a lower one may well exist. A lower candidate was set aside, since its grains had distorted to their middles or its relaxation hadn't ended. With all its atoms free, the cleaved cell's thin grains or its second boundary changed, and r²SCAN's work of separation was 1.71 J/m². So the half of it around that boundary was held, which can leave the work a few per cent high. The grains are distorted even in their middles (an atom's neighbours lie up to 0.15 Å from their places), so the two boundaries interact. ", "r²SCAN": 0.365, "PBEsol": 0.437, "RPBE": 0.291}, {"member": "80.6°, Σ43 (335)[1-10] symmetric tilt boundary", "note": "A lower candidate was set aside, since its grains had distorted to their middles or its relaxation hadn't ended. The grains are distorted even in their middles (an atom's neighbours lie up to 0.17 Å from their places), so the two boundaries interact. ", "r²SCAN": 0.387, "PBEsol": 0.471, "RPBE": 0.307}, {"member": "86.6°, Σ17 (223)[1-10] symmetric tilt boundary", "note": "A lower candidate was set aside, since its grains had distorted to their middles or its relaxation hadn't ended.", "r²SCAN": 0.395, "PBEsol": 0.478, "RPBE": 0.312}, {"member": "93.4°, Σ17 (334)[1-10] symmetric tilt boundary", "note": "Few or none of the search's random starts led straight to this form, so a lower one may well exist. A lower candidate was set aside, since its grains had distorted to their middles or its relaxation hadn't ended. The grains are distorted even in their middles (an atom's neighbours lie up to 0.26 Å from their places), so the two boundaries interact. ", "r²SCAN": 0.338, "PBEsol": 0.407, "RPBE": 0.268}, {"member": "109.5°, Σ3 (111)[1-10] symmetric tilt boundary", "r²SCAN": 0.007, "PBEsol": 0.009, "RPBE": 0.005}, {"member": "129.5°, Σ11 (332)[1-10] symmetric tilt boundary", "r²SCAN": 0.438, "PBEsol": 0.53, "RPBE": 0.343}, {"member": "134.0°, Σ59 (553)[1-10] symmetric tilt boundary", "r²SCAN": 0.474, "PBEsol": 0.577, "RPBE": 0.372}, {"member": "141.1°, Σ9 (221)[1-10] symmetric tilt boundary", "r²SCAN": 0.464, "PBEsol": 0.569, "RPBE": 0.361}, {"member": "153.5°, Σ19 (331)[1-10] symmetric tilt boundary", "r²SCAN": 0.492, "PBEsol": 0.593, "RPBE": 0.389}, {"member": "159.9°, Σ33 (441)[1-10] symmetric tilt boundary", "note": "Few or none of the search's random starts led straight to this form, so a lower one may well exist. A lower candidate was set aside, since its grains had distorted to their middles or its relaxation hadn't ended. The grains are distorted even in their middles (an atom's neighbours lie up to 0.22 Å from their places), so the two boundaries interact. ", "r²SCAN": 0.476, "PBEsol": 0.573, "RPBE": 0.377}, {"member": "163.9°, Σ51 (551)[1-10] symmetric tilt boundary", "r²SCAN": 0.457, "PBEsol": 0.543, "RPBE": 0.364}, {"member": "168.5°, Σ99 (771)[1-10] symmetric tilt boundary", "note": "Few or none of the search's random starts led straight to this form, so a lower one may well exist. The grains are distorted even in their middles (an atom's neighbours lie up to 0.29 Å from their places), so the two boundaries interact. ", "r²SCAN": 0.358, "PBEsol": 0.433, "RPBE": 0.286}], "agreement": {"margin": 0.02, "all methods": {"on_each_member's_sign": {"agree": 17, "disagree": 0, "too_close_to_tell": 1}, "on_each_pair's_order": {"agree": 122, "disagree": 0, "too_close_to_tell": 31}}, "PBEsol against r²SCAN": {"on_each_member's_sign": {"agree": 17, "disagree": 0, "too_close_to_tell": 1}, "on_each_pair's_order": {"agree": 127, "disagree": 0, "too_close_to_tell": 26}, "mean_difference": 0.0788, "mean_absolute_difference_as_percent_of_the_mean_size": 20.8, "mean_absolute_difference_in_changes_between_members_as_percent_of_their_mean_size": 20.9}, "RPBE against r²SCAN": {"on_each_member's_sign": {"agree": 17, "disagree": 0, "too_close_to_tell": 1}, "on_each_pair's_order": {"agree": 122, "disagree": 0, "too_close_to_tell": 31}, "mean_difference": -0.079, "mean_absolute_difference_as_percent_of_the_mean_size": 20.9, "mean_absolute_difference_in_changes_between_members_as_percent_of_their_mean_size": 22.1}}}, {"quantity": "the work of separation, in J/m²", "methods_and_checks": ["DFT at 0 K in the DFT code, on the lowest form that a search with potentials found, but for any that was set aside. r²SCAN relaxed it, and PBEsol and RPBE are single points, scaled to their own bulk volumes. The parted faces keep the boundary's repeat, with no larger reconstruction, and may keep part of the boundary. This sort missed its lab check, of clean boundaries in metals. The median of three of our higher-energy boundaries stood for a polycrystal. The energies were measured hot, and ours are at 0 K. Works of separation are unchecked."], "members": [{"member": "17.9°, Σ83 (119)[1-10] symmetric tilt boundary", "note": "Few or none of the search's random starts led straight to this form, so a lower one may well exist. The grains are distorted even in their middles (an atom's neighbours lie up to 0.14 Å from their places), so the two boundaries interact. ", "r²SCAN": 1.82, "PBEsol": 2.0, "RPBE": 1.09}, {"member": "22.8°, Σ51 (117)[1-10] symmetric tilt boundary", "r²SCAN": 1.8, "PBEsol": 1.97, "RPBE": 1.07}, {"member": "38.9°, Σ9 (114)[1-10] symmetric tilt boundary", "note": "Few or none of the search's random starts led straight to this form, so a lower one may well exist. The grains are distorted even in their middles (an atom's neighbours lie up to 0.18 Å from their places), so the two boundaries interact. ", "r²SCAN": 1.84, "PBEsol": 2.02, "RPBE": 1.1}, {"member": "50.5°, Σ11 (113)[1-10] symmetric tilt boundary", "r²SCAN": 1.94, "PBEsol": 2.14, "RPBE": 1.18}, {"member": "59.0°, Σ33 (225)[1-10] symmetric tilt boundary", "note": "Few or none of the search's random starts led straight to this form, so a lower one may well exist. A lower candidate was set aside, since its grains had distorted to their middles or its relaxation hadn't ended. With all its atoms free, the cleaved cell's thin grains or its second boundary changed, and r²SCAN's work of separation was 1.62 J/m². So the half of it around that boundary was held, which can leave the work a few per cent high. The grains are distorted even in their middles (an atom's neighbours lie up to 0.28 Å from their places), so the two boundaries interact. ", "r²SCAN": 1.77, "PBEsol": 1.94, "RPBE": 1.04}, {"member": "62.4°, Σ67 (337)[1-10] symmetric tilt boundary", "note": "Few or none of the search's random starts led straight to this form, so a lower one may well exist. With all its atoms free, the cleaved cell's thin grains or its second boundary changed, and r²SCAN's work of separation was 1.57 J/m². So the half of it around that boundary was held, which can leave the work a few per cent high. The grains are distorted even in their middles (an atom's neighbours lie up to 0.28 Å from their places), so the two boundaries interact. ", "r²SCAN": 1.74, "PBEsol": 1.91, "RPBE": 1.01}, {"member": "70.5°, Σ3 (112)[1-10] symmetric tilt boundary", "note": "Few or none of the search's random starts led straight to this form, so a lower one may well exist. A lower candidate was set aside, since its grains had distorted to their middles or its relaxation hadn't ended. With all its atoms free, the cleaved cell's thin grains or its second boundary changed, and r²SCAN's work of separation was 1.71 J/m². So the half of it around that boundary was held, which can leave the work a few per cent high. The grains are distorted even in their middles (an atom's neighbours lie up to 0.15 Å from their places), so the two boundaries interact. ", "r²SCAN": 1.72, "PBEsol": 1.88, "RPBE": 1.0}, {"member": "80.6°, Σ43 (335)[1-10] symmetric tilt boundary", "note": "A lower candidate was set aside, since its grains had distorted to their middles or its relaxation hadn't ended. The grains are distorted even in their middles (an atom's neighbours lie up to 0.17 Å from their places), so the two boundaries interact. ", "r²SCAN": 1.66, "PBEsol": 1.8, "RPBE": 0.95}, {"member": "86.6°, Σ17 (223)[1-10] symmetric tilt boundary", "note": "A lower candidate was set aside, since its grains had distorted to their middles or its relaxation hadn't ended.", "r²SCAN": 1.6, "PBEsol": 1.74, "RPBE": 0.91}, {"member": "93.4°, Σ17 (334)[1-10] symmetric tilt boundary", "note": "Few or none of the search's random starts led straight to this form, so a lower one may well exist. A lower candidate was set aside, since its grains had distorted to their middles or its relaxation hadn't ended. The grains are distorted even in their middles (an atom's neighbours lie up to 0.26 Å from their places), so the two boundaries interact. ", "r²SCAN": 1.74, "PBEsol": 1.91, "RPBE": 1.02}, {"member": "109.5°, Σ3 (111)[1-10] symmetric tilt boundary", "r²SCAN": 1.84, "PBEsol": 2.03, "RPBE": 1.11}, {"member": "129.5°, Σ11 (332)[1-10] symmetric tilt boundary", "r²SCAN": 1.55, "PBEsol": 1.67, "RPBE": 0.87}, {"member": "134.0°, Σ59 (553)[1-10] symmetric tilt boundary", "r²SCAN": 1.54, "PBEsol": 1.66, "RPBE": 0.86}, {"member": "141.1°, Σ9 (221)[1-10] symmetric tilt boundary", "r²SCAN": 1.58, "PBEsol": 1.69, "RPBE": 0.89}, {"member": "153.5°, Σ19 (331)[1-10] symmetric tilt boundary", "r²SCAN": 1.61, "PBEsol": 1.74, "RPBE": 0.91}, {"member": "159.9°, Σ33 (441)[1-10] symmetric tilt boundary", "note": "Few or none of the search's random starts led straight to this form, so a lower one may well exist. A lower candidate was set aside, since its grains had distorted to their middles or its relaxation hadn't ended. The grains are distorted even in their middles (an atom's neighbours lie up to 0.22 Å from their places), so the two boundaries interact. ", "r²SCAN": 1.67, "PBEsol": 1.81, "RPBE": 0.96}, {"member": "163.9°, Σ51 (551)[1-10] symmetric tilt boundary", "r²SCAN": 1.67, "PBEsol": 1.82, "RPBE": 0.95}, {"member": "168.5°, Σ99 (771)[1-10] symmetric tilt boundary", "note": "Few or none of the search's random starts led straight to this form, so a lower one may well exist. The grains are distorted even in their middles (an atom's neighbours lie up to 0.29 Å from their places), so the two boundaries interact. ", "r²SCAN": 1.82, "PBEsol": 1.99, "RPBE": 1.07}], "agreement": {"margin": 0.04, "all methods": {"on_each_member's_sign": {"agree": 18, "disagree": 0}, "on_each_pair's_order": {"agree": 119, "disagree": 0, "too_close_to_tell": 34}}, "PBEsol against r²SCAN": {"on_each_member's_sign": {"agree": 18, "disagree": 0}, "on_each_pair's_order": {"agree": 128, "disagree": 0, "too_close_to_tell": 25}, "mean_difference": 0.156, "mean_absolute_difference_as_percent_of_the_mean_size": 9.1, "mean_absolute_difference_in_changes_between_members_as_percent_of_their_mean_size": 22.4}, "RPBE against r²SCAN": {"on_each_member's_sign": {"agree": 18, "disagree": 0}, "on_each_pair's_order": {"agree": 119, "disagree": 0, "too_close_to_tell": 34}, "mean_difference": -0.718, "mean_absolute_difference_as_percent_of_the_mean_size": 41.8, "mean_absolute_difference_in_changes_between_members_as_percent_of_their_mean_size": 19.7}}}, {"quantity": "the excess volume, in Å³/Å²", "methods_and_checks": ["DFT at 0 K in the DFT code, on the lowest form that a search with potentials found, but for any that was set aside. r²SCAN relaxed it, and PBEsol and RPBE are single points, scaled to their own bulk volumes. The parted faces keep the boundary's repeat, with no larger reconstruction, and may keep part of the boundary. This sort missed its lab check, of clean boundaries in metals. The median of three of our higher-energy boundaries stood for a polycrystal. The energies were measured hot, and ours are at 0 K. Works of separation are unchecked."], "members": [{"member": "17.9°, Σ83 (119)[1-10] symmetric tilt boundary", "note": "Few or none of the search's random starts led straight to this form, so a lower one may well exist. The grains are distorted even in their middles (an atom's neighbours lie up to 0.14 Å from their places), so the two boundaries interact. ", "r²SCAN": 0.24}, {"member": "22.8°, Σ51 (117)[1-10] symmetric tilt boundary", "r²SCAN": 0.3}, {"member": "38.9°, Σ9 (114)[1-10] symmetric tilt boundary", "note": "Few or none of the search's random starts led straight to this form, so a lower one may well exist. The grains are distorted even in their middles (an atom's neighbours lie up to 0.18 Å from their places), so the two boundaries interact. ", "r²SCAN": 0.13}, {"member": "50.5°, Σ11 (113)[1-10] symmetric tilt boundary", "r²SCAN": 0.16}, {"member": "59.0°, Σ33 (225)[1-10] symmetric tilt boundary", "note": "Few or none of the search's random starts led straight to this form, so a lower one may well exist. A lower candidate was set aside, since its grains had distorted to their middles or its relaxation hadn't ended. With all its atoms free, the cleaved cell's thin grains or its second boundary changed, and r²SCAN's work of separation was 1.62 J/m². So the half of it around that boundary was held, which can leave the work a few per cent high. The grains are distorted even in their middles (an atom's neighbours lie up to 0.28 Å from their places), so the two boundaries interact. ", "r²SCAN": 0.2}, {"member": "62.4°, Σ67 (337)[1-10] symmetric tilt boundary", "note": "Few or none of the search's random starts led straight to this form, so a lower one may well exist. With all its atoms free, the cleaved cell's thin grains or its second boundary changed, and r²SCAN's work of separation was 1.57 J/m². So the half of it around that boundary was held, which can leave the work a few per cent high. The grains are distorted even in their middles (an atom's neighbours lie up to 0.28 Å from their places), so the two boundaries interact. ", "r²SCAN": 0.19}, {"member": "70.5°, Σ3 (112)[1-10] symmetric tilt boundary", "note": "Few or none of the search's random starts led straight to this form, so a lower one may well exist. A lower candidate was set aside, since its grains had distorted to their middles or its relaxation hadn't ended. With all its atoms free, the cleaved cell's thin grains or its second boundary changed, and r²SCAN's work of separation was 1.71 J/m². So the half of it around that boundary was held, which can leave the work a few per cent high. The grains are distorted even in their middles (an atom's neighbours lie up to 0.15 Å from their places), so the two boundaries interact. ", "r²SCAN": 0.14}, {"member": "80.6°, Σ43 (335)[1-10] symmetric tilt boundary", "note": "A lower candidate was set aside, since its grains had distorted to their middles or its relaxation hadn't ended. The grains are distorted even in their middles (an atom's neighbours lie up to 0.17 Å from their places), so the two boundaries interact. ", "r²SCAN": 0.12}, {"member": "86.6°, Σ17 (223)[1-10] symmetric tilt boundary", "note": "A lower candidate was set aside, since its grains had distorted to their middles or its relaxation hadn't ended.", "r²SCAN": 0.24}, {"member": "93.4°, Σ17 (334)[1-10] symmetric tilt boundary", "note": "Few or none of the search's random starts led straight to this form, so a lower one may well exist. A lower candidate was set aside, since its grains had distorted to their middles or its relaxation hadn't ended. The grains are distorted even in their middles (an atom's neighbours lie up to 0.26 Å from their places), so the two boundaries interact. ", "r²SCAN": 0.11}, {"member": "109.5°, Σ3 (111)[1-10] symmetric tilt boundary", "r²SCAN": 0.01}, {"member": "129.5°, Σ11 (332)[1-10] symmetric tilt boundary", "r²SCAN": 0.27}, {"member": "134.0°, Σ59 (553)[1-10] symmetric tilt boundary", "r²SCAN": 0.32}, {"member": "141.1°, Σ9 (221)[1-10] symmetric tilt boundary", "r²SCAN": 0.3}, {"member": "153.5°, Σ19 (331)[1-10] symmetric tilt boundary", "r²SCAN": 0.28}, {"member": "159.9°, Σ33 (441)[1-10] symmetric tilt boundary", "note": "Few or none of the search's random starts led straight to this form, so a lower one may well exist. A lower candidate was set aside, since its grains had distorted to their middles or its relaxation hadn't ended. The grains are distorted even in their middles (an atom's neighbours lie up to 0.22 Å from their places), so the two boundaries interact. ", "r²SCAN": 0.24}, {"member": "163.9°, Σ51 (551)[1-10] symmetric tilt boundary", "r²SCAN": 0.29}, {"member": "168.5°, Σ99 (771)[1-10] symmetric tilt boundary", "note": "Few or none of the search's random starts led straight to this form, so a lower one may well exist. The grains are distorted even in their middles (an atom's neighbours lie up to 0.29 Å from their places), so the two boundaries interact. ", "r²SCAN": 0.12}]}]}